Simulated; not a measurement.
{"formula": "Ir2FeAl", "space_group": "P4/mmm", "property": "magnetic ground state among collinear orders", "method": {"name": "r²SCAN", "program": "dft", "known_error": "On metals of V to Ni other than oxides and halides in our tests, it told rightly whether a magnet has a net moment or is an antiferromagnet in 82 of 96, made strong magnets' net moments 14% too large on average, and gave moments to 13 of 22 that have no magnetic order. Its competing phases and elements may have used any of our builds. Put on one zero, their energies agreed within 0.13 meV per atom in nine of ten, but about one magnetic run in fifty ended in another state."}, "notes": ["The moments are spins alone, and a site's is that within a sphere whose radius is about 0.4 of its atom's shortest bond.", "The values with spin–orbit coupling rest on a further run, with no atom moved and the spins started along c. All the others leave it out.", "Moments that are too large can reverse the polarisation's sign, as they do in iron.", "r²SCAN puts the magnetic metals Cr, Fe and Co too low in energy beside many of their compounds, so one that has been made can seem unstable, most of all where that element is among its competing phases.", "In our tests r²SCAN made most magnetic metals' net moments too large, a few by over half. A weak moment can be several times too large, and even a large one may not be real."], "caution": "Some of these results are doubtful; see the notes after them.", "structure": {"cell": {"a": 2.996, "c": 6.018}, "sites": [["Ir", "2g", 0, 0, 0.2523], ["Fe", "1c", 0.5, 0.5, 0], ["Al", "1d", 0.5, 0.5, 0.5]], "relaxed_in": "r²SCAN", "starting_structure": "a calculated one from the Alexandria database"}, "values": {"magnetic_order": "ferromagnetic", "kind_of_order_is_decided_in_this_method": true, "net_moment_μB_per_formula_unit": 4.44, "magnetisation_T": 0.96, "site_moments_μB": {"Ir": 0.53, "Fe": 3.42}, "spin_polarisation_at_fermi_level_percent": -49, "with_spin_orbit": {"sizes_of_spin_moments_μB": {"Ir": 0.52, "Fe": 3.4}, "net_spin_moment_μB_per_formula_unit": 4.4}, "without_it_on_the_same_k_points": {"sizes_of_spin_moments_μB": {"Ir": 0.53, "Fe": 3.42}, "net_spin_moment_μB_per_formula_unit": 4.43}, "list_of_orders": [{"order": "parallel spins", "energy_meV_per_magnetic_atom": 0}, {"order": "spins opposed in none of the Fe–Fe pairs at 3.00 Å and half at 6.02 Å", "energy_meV_per_magnetic_atom": 30}, {"order": "spins opposed in all of the Fe–Fe pairs at 3.00 Å and none at 6.02 Å", "energy_meV_per_magnetic_atom": 31}, {"order": "spins opposed in all of the Fe–Fe pairs at 3.00 Å and all at 6.02 Å", "energy_meV_per_magnetic_atom": 38}]}, "ground_state": {"method": "r²SCAN", "program": "dft", "energy_above_hull_meV_per_atom": 29}, "notes_on_the_results": {"notes": ["By their coarse meshes of k-points, the list's energies can be several meV off.", "The polarisation is averaged over about 0.1 eV, and is negative since it favours the minority spin.", "The crystal lies 29 meV per atom above another structure of this formula, one from our own calculations in space group P4/mmm too but with its atoms arranged differently.", "This is the lowest state found from ten collinear starts. The list's distances and energies, per Fe, are from rougher runs with fewer k-points, on the structure relaxed from parallel spins. With the two compared states relaxed and with the full k-points, the best other state (spins opposed in all of the pairs at 3.00 Å and none at 6.02 Å) lies 24 meV per Fe higher. The list leaves out further states, from +50 up."]}}